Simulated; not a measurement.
{"formula": "Y3CuGeS7", "space_group": "P6_3", "property": "point defect", "of": {"defect": "Sb on Ge's site"}, "method": {"name": "r²SCAN supercell at one k-point, searched from several starting structures in PBEsol, corrected for its size, and set against HSE06's band edges", "program": "VASP 6.6.1, with our DFT code for the band edges and the permittivity, and pydefect 0.10.1 for the correction"}, "notes": ["Charges from +1 to −1 were calculated, in a supercell of 48 atoms whose images lie 9.8 Å apart. There, at one mean-value k-point, away from Γ, VASP relaxed eleven defect structures with PBEsol, and then, with r²SCAN, the best at each charge that the defect held. A relaxation stops, often at its first step in the second functional, once it is predicted to gain under 4 meV more in the first or 8 meV in the second, and that gain is counted. One that runs out of steps may have up to 50 meV left. The size correction (after Kumagai and Oba) uses a static permittivity of 14.6 to 16.4 by axis.", "The remaining notes are on the crystal's structure and ground state.", "r²SCAN puts Cu's and Ag's filled d levels too high, so such a compound's gap is typically 0.6 to 1.1 eV too narrow, and can close."], "caution": "Some of these results are doubtful; see the notes after them.", "values": {"host_band_gap_eV": 2.86, "stable_charges": [1, 0, -1], "transition_levels": [{"charges": "+1/0", "above_valence_band_eV": 1.58, "below_conduction_band_eV": 1.27}, {"charges": "0/-1", "above_valence_band_eV": 1.76, "below_conduction_band_eV": 1.1}], "formation_energy_with_fermi_level_at_valence_band_top_eV": {"+1": -0.14, "0": 1.45, "-1": 3.21}, "formation_energy_with_fermi_level_in_mid_gap_eV": 1.29, "growth_for_these_energies": {"favours_the_defect": "most", "chemical_potentials_from_elements_at_0_K_eV": {"Sb": -0.76, "Ge": -1.36}, "in_equilibrium_with": ["elemental S", "solid Y₂S₃ (structure by analogy)", "solid Sb₂S₃ from the Materials Project", "solid Cu₃GeS₄ from Alexandria"]}, "unpaired_electrons": {"+1": 0, "0": 1, "-1": 0}, "capture_of_a_carrier": {"charge_before": 0, "captures": "hole", "zero_phonon_line_eV": 1.59, "relaxation_energy_eV": 0.5, "mean_phonon_energy_meV": 31, "huang_rhys_factor": 15.7, "classical_barrier_to_nonradiative_capture_eV": 0.6, "emission_peak_if_radiative_eV": 1.09, "emission_width_at_300_K_eV": 0.4}}, "structure": {"cell": {"a": 9.844, "c": 5.855}, "sites": [["Y", "6c", 0.1359, 0.3582, 0], ["Cu", "2a", 0, 0, 0.0673], ["Ge", "2b", "1/3", "2/3", 0.4185], ["S", "2b", "1/3", "2/3", 0.7929], ["S", "6c", 0.0987, 0.577, 0.2593], ["S", "6c", 0.1013, 0.2581, 0.5462]], "relaxed_in": "r²SCAN", "starting_structure": "a calculated one from the Materials Project"}, "ground_state": {"method": "r²SCAN", "program": "our DFT code", "energy_above_hull_meV_per_atom": 0, "magnetic_order": "none"}, "notes_on_the_results": {"notes": ["Aligned by the mean electrostatic potential, HSE06's valence-band top lies 0.52 eV below r²SCAN's, and its conduction-band bottom 0.19 eV above r²SCAN's, whose gap is 2.15 eV with the supercell's settings. Unless it is said below, a deep level stays put while those edges move, so its depth changes by that edge's shift.", "At a charge of +1, it has 4 S at 2.33 to 2.37 Å, where Ge had 4 S at 2.19 to 2.22 Å. At a charge of 0, with one unpaired electron and 82% of the atoms' spin on four S and one Sb, it has 4 S at 2.45 Å, where Ge had 4 S at 2.19 to 2.22 Å. At a charge of −1, it has 4 S at 2.52 to 2.56 Å, where Ge had 4 S at 2.19 to 2.22 Å, and lies 0.4 Å off the site.", "At a charge of 0 the defect can capture a hole from the valence-band top, which frees 1.59 eV. The atoms then move, by 2.5 amu^½ Å in mass-weighted distance, and give 0.50 eV to phonons, so the emission peaks at 1.09 eV. Of that relaxation, 0.10 eV is the correction for the cell's size, mostly for the ions' polarisation beyond it. The motion and its forces are only those within the cell. By the forces that set off that motion, the phonons' mean energy is 31 meV, and so the Huang–Rhys factor is 16. That makes the band 0.29 eV wide at half its height in the cold, and 0.40 eV at 300 K. The two states' parabolas cross 0.60 eV up, which is the classical barrier to capture without light. Any error in HSE06's gap passes into these energies. Stiff modes rule the phonons' mean energy, so the Huang–Rhys factor is a lower bound. In our tests in GaN, this method's emission peaks were 0.15 to 0.9 eV too low.", "With the Fermi level less than 0.14 eV above the valence-band top its energy is below zero, so it would form until it had pushed the Fermi level back.", "The charge 0 is stable by only 0.09 eV, which is within this method's error, so it may not be stable at all. Only the nearest neighbours are listed, so longer bonds may be left out. HSE06 often makes so wide a gap too narrow, by a few tenths of an eV or, in the widest, by over 2 eV, so levels may lie further from one edge or both than is given, and one just inside the true gap may be missed. The edges' error also passes into the formation energies of charged states, and of those with a shallow or localised carrier."], "on_the_method": {"known_error": "Twenty donors' levels were 0.15 eV from measured ones on average, but the seven deeper than 0.1 eV were 0.4 off and the worst 1.4; formation energies were 0.5 eV off for Schottky and Frenkel pairs, nearly all in halides, and a like calculation of neutral oxygen vacancies was 0.8 eV off."}}, "run_times": {"this_property": ["Our DFT code, r²SCAN single point (24 atoms, 36 k-points): 18 s on 4 vCPUs (AMD EPYC).", "Our DFT code, HSE06 single point with band energies (24 atoms, 36 k-points, bands at 3 k-points): 3.8 min on 16 vCPUs (AMD EPYC).", "Our DFT code, r²SCAN single point with band energies (24 atoms, 45 k-points, bands at 4 k-points): 28 s on 4 vCPUs (AMD EPYC).", "Our DFT code, r²SCAN DFPT Γ-point phonons, permittivity and Born charges with their ground state (24 atoms, 45 k-points, further k-points of its own for the field's response): 2.0 min on 16 vCPUs (AMD EPYC).", "pydefect, finite-size charge corrections, 12 runs: 2 to 3 s each on 4 vCPUs (AMD EPYC), summing to 26 s.", "Its runs, timed or not, include those on the perfect crystal, and any on an element, but not those behind its hull of competing phases."]}}